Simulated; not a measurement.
{"formula": "TlHoS2", "space_group": "R-3m", "property": "effective masses", "method": {"name": "r²SCAN+rVV10 without spin–orbit coupling or phonons, as the bare bands' conductivity masses, averaged over each edge's carriers at 300 K", "program": "Our DFT code and BoltzTraP2 26.3.1", "known_error": "We have no test with 4f electrons in the core, and in our tests against HSE06 with spin–orbit coupling, r²SCAN's mean masses were 8% off for the electrons of 12 semiconductors and 13% off for the holes of nine, which were mostly too light."}, "notes": ["A carrier's mass is the harmonic mean over directions.", "The distance to the next band is the least at one k-point, among the states within 0.1 eV of the edge.", "Spin–orbit coupling on its heavy atoms can change the masses markedly.", "Real 4f levels, which are left out, can lie within the gap, and then take the place of a band edge.", "Coordinates of k are in the reciprocal axes of the conventional cell.", "The remaining notes are on the crystal's structure and ground state.", "Ho is calculated as trivalent, with its 4f electrons held in the core, so their moment and levels are left out. Its PAW file is pslibrary's, regenerated with an added f projector that was set by agreement with VASP.", "The gap in r²SCAN+rVV10 is typically 20 to 30% too narrow, by our tests.", "With spin–orbit coupling a gap in r²SCAN+rVV10 is usually too narrow, so it needn't be nearer the real one than the gap without.", "The ground state's values with spin–orbit coupling are our DFT code's without it, plus the changes that VASP finds in r²SCAN, since our DFT code can't add it with our PAW files that hold 4f electrons in the core."], "caution": "The crystal's structure or ground state is in some doubt; see the notes after the results.", "structure": {"cell": {"a": 3.963, "c": 22.383}, "sites": [["Tl", "3a", 0, 0, 0], ["Ho", "3b", 0, 0, 0.5], ["S", "6c", 0, 0, 0.233]], "relaxed_in": "r²SCAN+rVV10", "starting_structure": "a calculated one from the Materials Project"}, "values": {"electron_mass_mₑ": 0.95, "electron_masses_by_direction_mₑ": {"in the ab plane": 1.2, "along c": 0.7}, "electron_density_of_states_mass_mₑ": 2.3, "effective_density_of_conduction_states_at_300_K_per_cm3": 8.6e+19, "conduction_bottom_at": "zone-boundary point k = (0, 0.5, 1)", "distance_to_the_next_conduction_band_eV": 0.18, "hole_mass_mₑ": 0.36, "hole_masses_by_direction_mₑ": {"in the ab plane": 0.62, "along c": 0.19}, "hole_density_of_states_mass_mₑ": 0.41, "effective_density_of_valence_states_at_300_K_per_cm3": 6.5e+18, "valence_top_at": "zone-boundary point k = (0, 0, 1.5)", "distance_to_the_next_valence_band_eV": 1.03}, "ground_state": {"method": "r²SCAN+rVV10", "program": "our DFT code", "energy_above_hull_meV_per_atom": 0, "magnetic_order_without_4f_moments": "none"}, "notes_on_the_results": {"notes": ["The remaining notes are on the crystal's structure and ground state.", "The ground state's band edges weren't searched for again with spin–orbit coupling, so its gap with that may be too wide."]}, "run_times": {"this_property": ["Our DFT code, r²SCAN+rVV10 single point with band energies, 6 runs (4 atoms, 100 k-points): from 7 s (bands at 66 k-points) to 12 s (bands at 282 k-points) on 4 vCPUs, summing to 56 s.", "BoltzTraP2, band interpolation and Boltzmann transport (4 atoms, 3 bands, 650 irreducible k-points): 34 s on 4 vCPUs (AMD EPYC).", "Together these used 6.0 vCPU-minutes."]}}